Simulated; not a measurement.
{"formula": "Zr3Rh4Sn", "space_group": "Pm", "property": "optical response and colour of a metal", "method": {"name": "r²SCAN", "program": "dft", "known_error": "In our tests on 21 metals, its reflectance near 633 nm missed the measured one by 4 percentage points in the median, but by 19 to 28 in copper, TiN and AuAl₂, and in an earlier test by 38 in VN."}, "notes": ["The spectrum is that of independent particles, without local fields or spin–orbit coupling. The free electrons' damping isn't calculated, but taken as 0.1 eV. The transitions between bands are smeared by 0.1 eV, and their lifetimes, which would smooth peaks and dips, are left out.", "A reflectance is a flat surface's at normal incidence, and the colour is that of its mirror reflection in daylight. They and ε are means over polarisations. The film is free-standing and has that mean ε, and the sunlight is AM1.5G. The sphere is far smaller than the wavelength, and a value for a range is a mean over photon energy.", "The lowest plasmon is taken as the first energy at which ε₁ rises through zero with an ε₂ under 2, or under 5 if that zero is sharp. The strongest peak of energy loss can lie far higher. Over 8 eV ε₁ often grazes zero, so the plasmon can be many eV wide, and another zero could have counted. Its energy hasn't been tested against measurement."], "structure": {"cell": {"a": 5.351, "b": 4.447, "c": 5.995, "beta": 90.05}, "sites": [["Zr", "1a", 0, 0, 0], ["Zr", "1a", 0.2436, 0, 0.5018], ["Zr", "1b", 0.5137, 0.5, 0.8484], ["Rh", "1a", 0.5238, 0, 0.1173], ["Rh", "1a", 0.7128, 0, 0.6231], ["Rh", "1b", 0.044, 0.5, 0.7167], ["Rh", "1b", 0.1952, 0.5, 0.2148], ["Sn", "1b", 0.7146, 0.5, 0.3467]], "relaxed_in": "r²SCAN", "starting_structure": "a calculated one from the Open Quantum Materials Database"}, "values": {"unscreened_plasma_energy_of_free_electrons_eV": 2.62, "least_unscreened_plasma_energy_over_polarisations_eV": 2.39, "polarisation_of_plasmon_and_onset": "in the direction in which the crystal conducts best", "lowest_plasmon_eV": 13.34, "interband_onset_eV": null, "reflectance_percent": {"450 nm": 49, "550 nm": 52, "633 nm": 49, "650 nm": 50}, "permittivity_at_633_nm": {"ε1": 7.3, "ε2": 20}, "interband_ε2": {"0.5 eV": 107, "0.75 eV": 54, "1 eV": 32, "1.25 eV": 26, "1.5 eV": 21, "2 eV": 20, "3 eV": 18, "5 eV": 13}, "colour_CIELAB": {"L*": 77, "a*": -3, "b*": 1, "C*": 3}, "sunlight_absorbed_by_an_opaque_piece_percent": 44, "daylight_through_a_10_nm_film_percent": 20, "width_of_hyperbolic_range_eV": 0.0, "absorption_of_a_small_sphere_in_water_um2_per_um3": {"400 to 700 nm": 11, "700 to 1350 nm": 5.4}, "mean_interband_ε2_from_800_to_2500_nm": 42}, "ground_state": {"method": "r²SCAN", "program": "dft", "energy_above_hull_meV_per_atom": 85, "magnetic_order": "none"}, "notes_on_the_results": {"notes": ["The free electrons' plasma energy is 2.62 eV (2.8 along b, 2.7 at 12° from a and 2.4 at 12° from c). The plasmon is given for light polarised in the direction in which the crystal conducts best. That polarisation's ε₁ first rises through zero at 0.17 eV, but with an ε₂ of 248 that is too damped to count as a plasmon. The lowest zero that is sharp, or has little loss, is the plasmon at 13.34 eV.", "For light polarised in the direction in which the crystal conducts best, the ε₂ of the transitions between bands is already over 1 at 0.3 eV, the lowest energy that is looked at, so no onset is given. A clear window, in which it stays under 1 just above the plasmon, is looked for only where the plasmon lies under 5 eV.", "At 633 nm, depending on the polarisation, the reflectance runs from 47 to 51%, a contrast of 4 points.", "The absorption of a small sphere of it in water has no strong, clear peak between 0.5 and 5 eV, but rises to 42 μm² per μm³ by 5 eV. The sphere's plasmon needs ε₁ near −3.5 and a small ε₂.", "From 3.03 eV to 4.18 eV, ε₁ is negative for one polarisation and positive for another, and that is the widest of several such stretches. But to count as hyperbolic it has to be larger in size than ε₂ in both, and no such range is 0.05 eV wide. Within that stretch it comes nearest at 3.20 eV, where ε is −1.3 + 19i at 24° from a and 4.7 + 18i along b."]}, "run_times": {"this_property": ["r²SCAN single point with independent-particle optics (8 atoms, 420 k-points, 210-point k-mesh for the optics, 139 bands, k·p interpolation between the k-points): 2.5 min on 4 vCPUs (Intel Xeon)."]}}